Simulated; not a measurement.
{"formula": "YSc2Au2", "space_group": "P4/mbm", "property": "plasma frequency and Fermi velocity", "method": {"name": "r²SCAN", "program": "The DFT code and BoltzTraP2 26.3.1", "known_error": "In our tests on 28 metals, its plasma frequencies missed the measured ones by 13% in the median and were mostly too high, most of all in the magnets Fe and FeSn, at 1.7 and 2.6 times the measured."}, "notes": ["BoltzTraP2 interpolated the bands from 630 irreducible k-points. The sums over the Fermi surface are at 300 K, without spin–orbit coupling. The plasma frequency is Drude's, unscreened. All electrons are taken to have one mean free path λ, which isn't calculated. Correlations that make electrons heavier are left out.", "These are the figures of the magnetic order that is given, and can change much with that order."], "caution": "The crystal's structure or ground state is in some doubt; see the notes after the results.", "structure": {"cell": {"a": 7.878, "c": 3.57}, "sites": [["Y", "2a", 0, 0, 0], ["Sc", "4h", 0.1597, 0.6597, 0.5], ["Au", "4g", 0.3663, 0.8663, 0]], "relaxed_in": "r²SCAN", "starting_structure": "a calculated one from the Alexandria database"}, "values": {"plasma_frequency_eV": 2.47, "rms_fermi_velocity_1e5_m_per_s": 2.0, "resistivity_times_mean_free_path_1e-16_ohm_m2": 18.0, "lowest_plasma_frequency_eV": 2.31, "highest_plasma_frequency_eV": 2.78, "resistivity_times_mean_free_path_along_best_axis_1e-16_ohm_m2": 16.1, "resistivity_times_mean_free_path_along_worst_axis_1e-16_ohm_m2": 19.1, "spin_polarisation_of_current_percent": -5}, "ground_state": {"method": "r²SCAN", "program": "dft", "energy_above_hull_meV_per_atom": 119, "magnetic_order": "ferromagnetic", "kind_of_order_is_decided_in_this_method": false}, "notes_on_the_results": {"notes": ["The plasma frequency is 2.31 eV in the ab plane and 2.78 along c, with a root mean square of 2.47.", "The resistivity times λ is 19.1 × 10⁻¹⁶ Ω m² in the ab plane and 16.1 along c, with a harmonic mean of 18.0.", "The mean plasma frequency is 1.71 eV for the majority spin and 1.79 eV for the minority spin, which add in squares. In these sums the two spins have 0.61 and 0.68 states per eV and atom, with root-mean-square velocities of 2.02 and 1.99 × 10⁵ m/s. With one relaxation time, the current's spin polarisation is 5%, in favour of the minority spin.", "The remaining notes are on the crystal's structure and ground state.", "The magnetic order is undecided, since the lowest states are too close to rank with confidence. DFT often gives a metal weak moments that the real one lacks, so this one's may not be real.", "The moments vanish in a run with spin–orbit coupling, so the magnetic order that is given may exist only without it."]}, "run_times": {"this_property": ["r²SCAN single point with band energies, 8 runs (10 atoms, 400 k-points, spin-polarised): from 24 s (bands at 48 k-points) to 46 s (bands at 320 k-points) on 16 vCPUs (AMD EPYC), summing to 4.7 min.", "BoltzTraP2, band interpolation and Boltzmann transport, 4 runs (10 atoms, 21 bands): from 5 s (48 irreducible k-points) to 8 s (630 irreducible k-points) on 4 vCPUs (Intel Xeon), summing to 25 s.", "Together these used 76 vCPU-minutes."]}}